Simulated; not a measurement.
{"material": "amorphous Zn₀.₆Y₀.₄O₁.₂ on monolayer WS₂", "family": "amorphous insulators on monolayer channels", "design": {"channel": "WS2", "host": "Zn", "guest": "Y", "share": 0.4, "nitrogen": 0}, "what": "one periodic stack of amorphous Zn₀.₆Y₀.₄O₁.₂ and monolayer WS₂, with two interfaces", "formula": "W12Y24Zn36H8O76S24", "method": "A stack is periodic, with one perfect trigonal prismatic sheet of 12 formula units between the two faces of a film of the insulator. The film was melted and quenched alone by the learned potential PET-MAD, with every mass set to 25 u, and four hydrogens on each face, which extra anions balance (two H₂O in an oxide). Restraints kept it within 21 Å, the anions apart, and each hydrogen on an anion near its face. That potential, with D3's dispersion, laid the sheet on the film and set the stack's height. Then r²SCAN+rVV10 relaxed its atoms for up to about eight steps at Γ, and r²SCAN at one other k-point lined up the sheet and the film's middle by the potentials at their atoms. The insulator's edges are medians over 6 cells of the glass alone, which PET-MAD quenched and r²SCAN relaxed. They are from PBE0 with 1/ε∞ of exact exchange, in one snapshot of PET-MAD's zero-point and 300 K vibrations. The sheet is cut from the 2H crystal, as r²SCAN+rVV10 relaxes that. Its edges are the free sheet's in HSE06, each moved as spin–orbit coupling moves r²SCAN's. The code is our DFT code, but for the crystal, the spin–orbit shifts and the glass's ε∞, which are VASP's.", "check_against_measurements": {"summary": "This method failed its check, against 20 barriers for holes by photoemission on MoS₂ and WS₂ of one or more layers. A change of insulator was 1.31 eV off (root mean square), where 0.5 was allowed and predicting no change gives 1.28. The values were 1.0 eV off, and the worst, one each of TiO₂ and ZnO, 2.5 eV. Three changes of channel on silica were 0.95 eV off, against 0.57. Six conduction edges by internal photoemission were from 0.4 eV too low to 1.4 eV too high. These figures are from before hydrogen was tethered to the anions in the melt. The channel's gap, which the barrier for electrons subtracts, is unchecked, as are the density, the permittivity and the bonds.", "properties": {}}, "caveats": ["The barriers rest on the dipoles of the film's faces, which the potential and the assumed amount of hydrogen set, and the standard errors leave that out. The potential feels no long-range field, and nothing keeps a film unpolarised. So a stack's barriers are for the film's middle, between faces whose own can differ by 2 eV. An insulator that is grown on a sheet may meet it quite differently, and its screening of the sheet's gap isn't included.", "A stack has a gap if r²SCAN gives it over 0.3 eV at its one k-point. The others are averaged in, and the mean is unsound if they are the majority.", "By our own rule, a cell is partly crystallised if its cations' strongest Bragg peak is over half a perfect crystal's. Glassy ones have 0.15 to 0.4 of it, and some lie between.", "The hybrid's gaps of these glasses can miss those of real films by about 2 eV either way. Silica's is 9.9 eV against a measured 8.9 (Afanas'ev and Stesmans, 2000).", "The quick quench leaves defects in some films, such as molecules of water, or silicon with under four anions."], "this_stack": {"electron_barrier_ev": 1.237, "hole_barrier_ev": 0.864, "r2scan_gap_at_one_k_point_ev": 1.772}, "mean_of_all_stacks": {"electron_barrier_ev": 1.341, "hole_barrier_ev": 0.764, "percent_with_a_gap": 100.0}, "partly_crystallised": false, "strongest_bragg_peak_of_the_cations": 0.2, "closest_pair_across_without_hydrogen": {"atoms": "S–Zn", "angstrom": 2.64}, "hydrogens_on_no_anion": 0, "oxygens_with_two_or_more_hydrogens": 0, "quench_ps": 15.6, "structure_from_learned_potential": {"lattice_angstrom": [[10.97, 0.0, 0.0], [-5.485, 9.5, 0.0], [0.0, 0.0, 26.678]], "sites_fractional": [["W", 0.1486, 0.6374, 0.0506], ["S", 0.8172, 0.3087, 0.9911], ["S", 0.8156, 0.3049, 0.1082], ["W", 0.3167, 0.9755, 0.0498], ["S", 0.9824, 0.6408, 0.994], ["S", 0.9831, 0.641, 0.1092], ["W", 0.1517, 0.1411, 0.0494], ["S", 0.8179, 0.8069, 0.9908], ["S", 0.8165, 0.8098, 0.1082], ["W", 0.3176, 0.4741, 0.0505], ["S", 0.9849, 0.142, 0.9905], ["S", 0.9838, 0.1412, 0.1064], ["W", 0.4839, 0.8065, 0.0489], ["S", 0.1524, 0.474, 0.992], ["S", 0.1491, 0.4722, 0.1093], ["W", 0.4836, 0.3073, 0.0498], ["S", 0.15, 0.9733, 0.9913], ["S", 0.1508, 0.9755, 0.1087], ["W", 0.6505, 0.6415, 0.0499], ["S", 0.3178, 0.3083, 0.9912], ["S", 0.3174, 0.307, 0.1086], ["W", 0.8168, 0.9737, 0.0484], ["S", 0.4832, 0.6397, 0.9911], ["S", 0.4844, 0.6429, 0.1085], ["W", 0.6492, 0.1405, 0.049], ["S", 0.3134, 0.8051, 0.9914], ["S", 0.3157, 0.8058, 0.1064], ["W", 0.8158, 0.4728, 0.0508], ["S", 0.4823, 0.1405, 0.9908], ["S", 0.4843, 0.1409, 0.1082], ["W", 0.9835, 0.8092, 0.0506], ["S", 0.6515, 0.4744, 0.9914], ["S", 0.6497, 0.4744, 0.1085], ["W", 0.9841, 0.3084, 0.0495], ["S", 0.6491, 0.9737, 0.9898], ["S", 0.6506, 0.9744, 0.1068], ["O", 0.4776, 0.9594, 0.203], ["Y", 0.1771, 0.7525, 0.8601], ["Zn", 0.2289, 0.6417, 0.4358], ["O", 0.2842, 0.1883, 0.7184], ["O", 0.1885, 0.2487, 0.4939], ["Y", 0.4951, 0.9764, 0.4609], ["Y", 0.5714, 0.3216, 0.4047], ["O", 0.1735, 0.9202, 0.8064], ["Y", 0.9776, 0.2623, 0.3441], ["O", 0.6115, 0.3821, 0.746], ["O", 0.194, 0.5519, 0.5927], ["O", 0.6875, 0.2075, 0.4723], ["O", 0.1819, 0.2789, 0.364], ["O", 0.4003, 0.0644, 0.517], ["O", 0.8446, 0.0492, 0.3161], ["O", 0.8413, 0.0143, 0.2074], ["Zn", 0.9711, 0.0551, 0.2623], ["O", 0.2909, 0.5576, 0.4899], ["Zn", 0.055, 0.6344, 0.5202], ["Zn", 0.5195, 0.241, 0.2601], ["Zn", 0.7755, 0.1569, 0.5329], ["Zn", 0.8794, 0.0785, 0.8015], ["O", 0.095, 0.2722, 0.6429], ["Zn", 0.0975, 0.3738, 0.4834], ["O", 0.1667, 0.5361, 0.7004], ["O", 0.8635, 0.6531, 0.3133], ["Y", 0.1952, 0.7, 0.6487], ["O", 0.7737, 0.2945, 0.3679], ["O", 0.385, 0.503, 0.3043], ["Zn", 0.6634, 0.8259, 0.5304], ["O", 0.5974, 0.4027, 0.3308], ["O", 0.2216, 0.8101, 0.3318], ["O", 0.3919, 0.2268, 0.8333], ["O", 0.7292, 0.856, 0.8245], ["O", 0.6452, 0.4458, 0.2338], ["Zn", 0.8549, 0.3692, 0.4369], ["Zn", 0.2616, 0.9371, 0.3865], ["Y", 0.1751, 0.9384, 0.5012], ["Y", 0.6099, 0.5963, 0.2888], ["Y", 0.1837, 0.1372, 0.6352], ["O", 0.7401, 0.4297, 0.8502], ["O", 0.7692, 0.5127, 0.4329], ["O", 0.5018, 0.8641, 0.5341], ["Zn", 0.5255, 0.3924, 0.6022], ["O", 0.204, 0.7921, 0.5637], ["Zn", 0.6864, 0.8877, 0.3449], ["Zn", 0.79, 0.6346, 0.3807], ["Y", 0.929, 0.7934, 0.6011], ["Zn", 0.6052, 0.7095, 0.7761], ["O", 0.7967, 0.1589, 0.8424], ["O", 0.0421, 0.5301, 0.8976], ["O", 0.0063, 0.4451, 0.3011], ["Zn", 0.5756, 0.2423, 0.5239], ["Zn", 0.6072, 0.1159, 0.345], ["Zn", 0.0179, 0.1195, 0.5321], ["O", 0.0644, 0.9394, 0.2614], ["O", 0.029, 0.0708, 0.8587], ["Y", 0.5645, 0.9403, 0.7155], ["O", 0.5385, 0.9318, 0.3222], ["Zn", 0.2058, 0.1953, 0.4243], ["O", 0.6493, 0.1702, 0.5781], ["O", 0.9368, 0.7167, 0.5227], ["Zn", 0.3243, 0.6908, 0.5437], ["O", 0.4163, 0.3777, 0.4268], ["Zn", 0.5572, 0.715, 0.4244], ["Zn", 0.3794, 0.0495, 0.8272], ["Y", 0.9374, 0.3922, 0.8318], ["O", 0.4751, 0.5124, 0.7932], ["Zn", 0.4576, 0.4015, 0.7255], ["O", 0.4016, 0.1888, 0.616], ["Y", 0.9203, 0.8389, 0.8271], ["O", 0.6451, 0.9251, 0.4189], ["O", 0.6668, 0.7929, 0.7074], ["Zn", 0.4119, 0.1329, 0.6914], ["O", 0.8196, 0.0096, 0.5105], ["O", 0.3693, 0.649, 0.3895], ["Y", 0.5508, 0.6836, 0.64], ["O", 0.999, 0.9529, 0.6643], ["Y", 0.1968, 0.1818, 0.798], ["Zn", 0.7465, 0.5951, 0.4965], ["O", 0.1383, 0.595, 0.8075], ["Zn", 0.7012, 0.2969, 0.6351], ["O", 0.6658, 0.7051, 0.3658], ["Y", 0.4059, 0.447, 0.5064], ["Zn", 0.2634, 0.457, 0.6407], ["O", 0.4161, 0.4859, 0.5902], ["Zn", 0.0558, 0.7849, 0.3054], ["O", 0.4661, 0.7825, 0.7781], ["O", 0.5819, 0.7682, 0.2673], ["O", 0.2655, 0.8281, 0.4516], ["O", 0.3315, 0.1798, 0.27], ["O", 0.8585, 0.3753, 0.7554], ["O", 0.6076, 0.6621, 0.4857], ["O", 0.6867, 0.4736, 0.6433], ["O", 0.9885, 0.7605, 0.8901], ["O", 0.4619, 0.0916, 0.3945], ["O", 0.9944, 0.0054, 0.7651], ["O", 0.0841, 0.0064, 0.5655], ["O", 0.2437, 0.6327, 0.2359], ["O", 0.035, 0.5172, 0.4652], ["O", 0.9741, 0.2775, 0.5412], ["O", 0.4026, 0.5184, 0.6939], ["O", 0.532, 0.0578, 0.782], ["Y", 0.2888, 0.5571, 0.7676], ["O", 0.3942, 0.9163, 0.8734], ["Zn", 0.3534, 0.4649, 0.3776], ["O", 0.8981, 0.7098, 0.7611], ["O", 0.1573, 0.0039, 0.4258], ["Y", 0.4344, 0.9934, 0.5958], ["Zn", 0.5632, 0.3992, 0.8182], ["Zn", 0.0102, 0.3776, 0.6006], ["Y", 0.984, 0.3061, 0.7102], ["Zn", 0.2655, 0.2995, 0.295], ["O", 0.5859, 0.1386, 0.6812], ["O", 0.1066, 0.3234, 0.783], ["O", 0.8028, 0.0859, 0.7281], ["Y", 0.5886, 0.9521, 0.8406], ["Zn", 0.8204, 0.0678, 0.4417], ["Y", 0.0904, 0.8789, 0.7249], ["Y", 0.6504, 0.9928, 0.2458], ["Y", 0.3665, 0.7182, 0.3087], ["Y", 0.8283, 0.5296, 0.7095], ["O", 0.8974, 0.3883, 0.6518], ["Zn", 0.3396, 0.782, 0.1949], ["O", 0.592, 0.4187, 0.5282], ["O", 0.2783, 0.9296, 0.673], ["Zn", 0.857, 0.9488, 0.7068], ["Y", 0.8021, 0.4243, 0.2989], ["O", 0.4502, 0.8183, 0.6444], ["O", 0.664, 0.201, 0.2722], ["O", 0.729, 0.7759, 0.5904], ["O", 0.9617, 0.2509, 0.4281], ["Zn", 0.1282, 0.4437, 0.2482], ["O", 0.092, 0.261, 0.2622], ["O", 0.9999, 0.703, 0.6635], ["Zn", 0.6615, 0.2347, 0.755], ["H", 0.0468, 0.9033, 0.2276], ["H", 0.6571, 0.4535, 0.1978], ["H", 0.8907, 0.0647, 0.1777], ["H", 0.2555, 0.0853, 0.2622], ["H", 0.7173, 0.4074, 0.8851], ["H", 0.9274, 0.675, 0.9077], ["H", 0.9999, 0.5104, 0.9301], ["H", 0.0227, 0.0954, 0.8928]]}, "structure_after_r2scan": {"lattice_angstrom": [[10.97, 0.0, 0.0], [-5.485, 9.5, 0.0], [0.0, 0.0, 26.678]], "sites_fractional": [["W", 0.1466, 0.6118, 0.0488], ["S", 0.8147, 0.2819, 0.9891], ["S", 0.813, 0.2777, 0.1072], ["W", 0.3148, 0.9476, 0.0479], ["S", 0.9789, 0.6136, 0.9917], ["S", 0.9804, 0.6139, 0.108], ["W", 0.1494, 0.1141, 0.0474], ["S", 0.8148, 0.7793, 0.9887], ["S", 0.8138, 0.7821, 0.1069], ["W", 0.3145, 0.4466, 0.0486], ["S", 0.9822, 0.1152, 0.9886], ["S", 0.9816, 0.1133, 0.1049], ["W", 0.4812, 0.7806, 0.0472], ["S", 0.1492, 0.4467, 0.99], ["S", 0.1472, 0.4454, 0.1078], ["W", 0.4804, 0.2792, 0.0478], ["S", 0.1475, 0.9462, 0.9889], ["S", 0.1487, 0.9484, 0.1071], ["W", 0.6481, 0.6145, 0.0481], ["S", 0.3152, 0.2813, 0.9888], ["S", 0.3146, 0.2793, 0.1071], ["W", 0.8135, 0.9463, 0.0465], ["S", 0.4808, 0.6125, 0.9891], ["S", 0.4814, 0.6152, 0.1071], ["W", 0.6467, 0.1131, 0.0473], ["S", 0.3113, 0.7782, 0.9892], ["S", 0.3142, 0.7793, 0.1059], ["W", 0.8133, 0.446, 0.0492], ["S", 0.48, 0.1132, 0.9884], ["S", 0.4815, 0.1133, 0.1068], ["W", 0.9809, 0.7816, 0.0487], ["S", 0.6483, 0.4471, 0.9895], ["S", 0.6459, 0.4464, 0.1069], ["W", 0.9811, 0.281, 0.0479], ["S", 0.6466, 0.9468, 0.9876], ["S", 0.6483, 0.9472, 0.1054], ["O", 0.4982, 0.9531, 0.1896], ["Y", 0.1804, 0.7564, 0.8586], ["Zn", 0.2286, 0.6507, 0.4379], ["O", 0.2884, 0.1979, 0.7203], ["O", 0.1878, 0.2577, 0.4953], ["Y", 0.493, 0.9859, 0.4629], ["Y", 0.5692, 0.3273, 0.4052], ["O", 0.1769, 0.9286, 0.808], ["Y", 0.9727, 0.2677, 0.3448], ["O", 0.617, 0.3905, 0.7474], ["O", 0.1962, 0.5612, 0.5935], ["O", 0.685, 0.218, 0.4722], ["O", 0.1773, 0.2829, 0.3646], ["O", 0.3982, 0.0725, 0.5181], ["O", 0.8394, 0.0549, 0.3144], ["O", 0.834, 0.0009, 0.209], ["Zn", 0.9714, 0.0598, 0.2624], ["O", 0.2911, 0.5659, 0.4909], ["Zn", 0.0561, 0.643, 0.5215], ["Zn", 0.5182, 0.2643, 0.267], ["Zn", 0.775, 0.1678, 0.5342], ["Zn", 0.8831, 0.0847, 0.8015], ["O", 0.0982, 0.2798, 0.6427], ["Zn", 0.0977, 0.3831, 0.4842], ["O", 0.1716, 0.5429, 0.6999], ["O", 0.8584, 0.6601, 0.313], ["Y", 0.1989, 0.7099, 0.6495], ["O", 0.7694, 0.3009, 0.3676], ["O", 0.3779, 0.5083, 0.3053], ["Zn", 0.663, 0.834, 0.5313], ["O", 0.5892, 0.4073, 0.3297], ["O", 0.2181, 0.8168, 0.333], ["O", 0.3974, 0.2344, 0.8353], ["O", 0.7343, 0.8641, 0.8257], ["O", 0.6484, 0.4617, 0.2348], ["Zn", 0.8543, 0.3801, 0.4368], ["Zn", 0.2568, 0.9427, 0.3884], ["Y", 0.1724, 0.9469, 0.5027], ["Y", 0.5992, 0.6074, 0.2861], ["Y", 0.1869, 0.1445, 0.6365], ["O", 0.7479, 0.4374, 0.8536], ["O", 0.7654, 0.5226, 0.4313], ["O", 0.5019, 0.8736, 0.5347], ["Zn", 0.5298, 0.4044, 0.6036], ["O", 0.2038, 0.8002, 0.5646], ["Zn", 0.6902, 0.9063, 0.351], ["Zn", 0.7814, 0.6442, 0.3795], ["Y", 0.9294, 0.7996, 0.6029], ["Zn", 0.6101, 0.7172, 0.7774], ["O", 0.8024, 0.1648, 0.8439], ["O", 0.0659, 0.5325, 0.8963], ["O", 0.0051, 0.4535, 0.3026], ["Zn", 0.5743, 0.2523, 0.5249], ["Zn", 0.6, 0.1193, 0.3439], ["Zn", 0.0178, 0.1298, 0.5348], ["O", 0.0668, 0.9469, 0.2627], ["O", 0.0355, 0.0779, 0.8608], ["Y", 0.569, 0.9491, 0.7166], ["O", 0.538, 0.9328, 0.3216], ["Zn", 0.2031, 0.2027, 0.426], ["O", 0.6488, 0.1808, 0.5788], ["O", 0.9367, 0.7241, 0.5238], ["Zn", 0.3256, 0.6995, 0.5449], ["O", 0.415, 0.3842, 0.4275], ["Zn", 0.5516, 0.7205, 0.4249], ["Zn", 0.3834, 0.0559, 0.829], ["Y", 0.9503, 0.396, 0.8308], ["O", 0.4795, 0.5197, 0.7948], ["Zn", 0.4627, 0.4104, 0.7274], ["O", 0.4062, 0.2002, 0.6176], ["Y", 0.926, 0.8478, 0.8285], ["O", 0.6434, 0.9338, 0.4213], ["O", 0.6703, 0.8012, 0.7085], ["Zn", 0.4174, 0.1444, 0.6928], ["O", 0.8191, 0.0198, 0.5123], ["O", 0.3652, 0.6539, 0.3903], ["Y", 0.5536, 0.6925, 0.6412], ["O", 0.002, 0.9598, 0.6656], ["Y", 0.2024, 0.1912, 0.7997], ["Zn", 0.7474, 0.6047, 0.4964], ["O", 0.1438, 0.6054, 0.8045], ["Zn", 0.703, 0.3067, 0.6363], ["O", 0.6578, 0.7157, 0.3627], ["Y", 0.4066, 0.456, 0.5076], ["Zn", 0.2658, 0.4661, 0.642], ["O", 0.4189, 0.4967, 0.5911], ["Zn", 0.0514, 0.7905, 0.3072], ["O", 0.4706, 0.7908, 0.7791], ["O", 0.5472, 0.7603, 0.2561], ["O", 0.2649, 0.8374, 0.4525], ["O", 0.327, 0.1974, 0.2615], ["O", 0.8645, 0.3834, 0.7564], ["O", 0.6073, 0.671, 0.4854], ["O", 0.6935, 0.4875, 0.644], ["O", 0.9738, 0.7339, 0.8863], ["O", 0.4593, 0.0971, 0.3942], ["O", 0.0008, 0.0147, 0.7663], ["O", 0.084, 0.0143, 0.5669], ["O", 0.2381, 0.6365, 0.2362], ["O", 0.0329, 0.5256, 0.4661], ["O", 0.9734, 0.2875, 0.5418], ["O", 0.4076, 0.5259, 0.6949], ["O", 0.5368, 0.0659, 0.7832], ["Y", 0.2954, 0.5657, 0.7672], ["O", 0.3973, 0.9202, 0.8753], ["Zn", 0.3493, 0.469, 0.3786], ["O", 0.9013, 0.7196, 0.7622], ["O", 0.1521, 0.0102, 0.4268], ["Y", 0.4352, 0.0027, 0.5971], ["Zn", 0.57, 0.4069, 0.8198], ["Zn", 0.0135, 0.3882, 0.6013], ["Y", 0.9876, 0.3136, 0.7101], ["Zn", 0.2586, 0.3038, 0.2959], ["O", 0.5899, 0.1472, 0.6828], ["O", 0.1091, 0.3322, 0.7844], ["O", 0.8069, 0.0944, 0.7294], ["Y", 0.5929, 0.9593, 0.8414], ["Zn", 0.8184, 0.0803, 0.4447], ["Y", 0.0953, 0.8879, 0.7261], ["Y", 0.6498, 0.9984, 0.2461], ["Y", 0.3545, 0.7215, 0.311], ["Y", 0.8332, 0.5387, 0.711], ["O", 0.8993, 0.3957, 0.653], ["Zn", 0.385, 0.7676, 0.1998], ["O", 0.5931, 0.4297, 0.5289], ["O", 0.2801, 0.9426, 0.6722], ["Zn", 0.861, 0.9564, 0.7085], ["Y", 0.8007, 0.4332, 0.2993], ["O", 0.4522, 0.8274, 0.6459], ["O", 0.6536, 0.2052, 0.2722], ["O", 0.7299, 0.7833, 0.5908], ["O", 0.9601, 0.2606, 0.4283], ["Zn", 0.1256, 0.4489, 0.2495], ["O", 0.0836, 0.2647, 0.263], ["O", 0.004, 0.7113, 0.6653], ["Zn", 0.6668, 0.2429, 0.7559], ["H", 0.0595, 0.9156, 0.2284], ["H", 0.6573, 0.4623, 0.1988], ["H", 0.877, 0.0339, 0.1768], ["H", 0.2575, 0.0975, 0.2606], ["H", 0.7137, 0.3912, 0.8855], ["H", 0.9019, 0.6349, 0.8867], ["H", 0.0155, 0.5206, 0.927], ["H", 0.0214, 0.1065, 0.8933]]}, "definitions": "The barrier for holes is the channel's valence edge less the insulator's, and that for electrons is the insulator's conduction edge less the channel's. By our own rule, the glass's valence edge passes over one filled level for every 20 anions, which in oxides usually puts it 0.2 to 0.7 eV under the highest, and with nitrogen can put it further. Its conduction edge passes over up to as many empty levels that are spread over fewer than ten atoms.", "run_times": ["r²SCAN and HSE06 on the channel in our DFT code, 2 runs (3 to 12 atoms): 22 to 28 s each on 16 vCPUs (AMD EPYC, Intel Xeon).", "melt, quench and vibrations of the glass with PET-MAD, 6 runs (121 atoms): 2,053 to 3,051 s each on 4 vCPUs (AMD EPYC).", "r²SCAN relaxation of the glass in our DFT code, 6 runs (121 atoms): 161 to 612 s each on 16 vCPUs (AMD EPYC).", "levels of the glass in our DFT code, once with HSE06 and twice with dielectric-dependent PBE0, 6 runs (121 atoms): 383 to 697 s each on 16 vCPUs (AMD EPYC, Intel Xeon).", "melt and quench of the film with PET-MAD, 16 runs (144 atoms): 1,755 to 3,097 s each on 4 vCPUs (AMD EPYC, Intel Xeon).", "relaxation of the sheet on the film with PET-MAD and D3, 16 runs (180 atoms): 437 to 647 s each on 4 vCPUs (AMD EPYC, Intel Xeon).", "r²SCAN+rVV10 relaxation of the stack in our DFT code, 16 runs (180 atoms): 72 to 144 s each on 16 vCPUs (AMD EPYC, Intel Xeon)."]}